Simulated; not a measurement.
{"formula": "LaV3O9", "space_group": "P2_1/m", "property": "relaxed structure and formation energy", "method": {"name": "r²SCAN", "program": "dft", "known_error": "On oxides and halides in our tests, it missed measured formation enthalpies by 0.07 eV per atom and volumes by 1% on average. Its competing phases and elements may have used one too. Put on one zero, their energies agreed within 0.13 meV per atom in nine of ten, but about one magnetic run in fifty ended in another state."}, "notes": ["A learned potential took the relaxation's first steps, and DFT finished it. No distortion of lower symmetry was looked for, except any that an order of spins or orbitals brings, so the crystal may be unstable against one.", "The hull is built from a list of measured and predicted phases of these elements, in the same method. Most of those were relaxed by a learned potential and then loosely by DFT, which in a few left the potential's cell as it was.", "In our tests the cohesive energies of 22 transition metals missed by 0.4 eV per atom on average, and a compound carries its elements' errors in proportion.", "A label such as V1 counts that element's sites, in the structure's order.", "The formation energy is relative to double hcp La, bcc V and O₂ molecules.", "In our tests on thirteen oxides of pentavalent V, the gap in r²SCAN was from 13% narrower than the measured one to 30% wider, and more often wider."], "structure": {"cell": {"a": 4.974, "b": 9.489, "c": 7.44, "beta": 100.25}, "sites": [["La", "2e", 0.0784, 0.25, 0.0009], ["V", "2e", 0.7358, 0.25, 0.3487], ["V", "4f", 0.4441, 0.5725, 0.3011], ["O", "2e", 0.0654, 0.25, 0.3532], ["O", "2e", 0.6141, 0.25, 0.125], ["O", "2e", 0.7165, 0.25, 0.723], ["O", "4f", 0.2227, 0.0089, 0.1442], ["O", "4f", 0.2817, 0.1096, 0.7815], ["O", "4f", 0.3883, 0.5926, 0.5598]], "relaxed_in": "r²SCAN", "before_relaxation": {"source": "a calculated one from the Materials Project", "space_group": "P2_1/m", "cell": {"a": 5.072, "b": 9.631, "c": 7.516, "beta": 99.8}, "sites": [["La", "2e", 0.0853, 0.25, 0.0009], ["V", "2e", 0.7375, 0.25, 0.3474], ["V", "4f", 0.44, 0.5725, 0.3007], ["O", "2e", 0.067, 0.25, 0.3495], ["O", "2e", 0.6175, 0.25, 0.1223], ["O", "2e", 0.7231, 0.25, 0.7264], ["O", "4f", 0.219, 0.0122, 0.1459], ["O", "4f", 0.2867, 0.1108, 0.786], ["O", "4f", 0.3873, 0.5919, 0.5601]]}}, "values": {"formation_energy_eV_per_atom": -2.836, "energy_above_hull_meV_per_atom": 15, "cohesive_energy_eV_per_atom": 6.18, "band_gap_eV": 2.93, "gap_is_direct": false, "least_direct_gap_eV": 2.95, "density_g_per_cm3": 4.19, "volume_Å3_per_atom": 13.29, "magnetic_order": "none", "dimensions_of_bonding": 3, "is_polar": false, "nearest_neighbours_Å": {"V–O": 1.63, "La–O": 2.46}, "neighbours": {"La": "10 O at 2.46 to 2.98 Å", "V1": "4 O (1 at 1.63, 1 at 1.67 and 2 at 1.80 Å) [VO₄ tetrahedron, angles 102 to 114°]", "V2": "5 O (2 at 1.63 to 1.65 and 3 at 1.86 to 2.00 Å, the nearest two 109° apart)", "O1 and O5": "1 V at 1.63 Å and 1 La at 2.46 to 2.63 Å", "O2": "1 V at 1.67 Å and 2 La at 2.63 and 2.66 Å", "O3": "2 V at 1.86 Å (130° apart) and 1 La at 2.49 Å", "O4": "1 V at 1.65 Å and 2 La at 2.57 and 2.98 Å", "O6": "3 V (1 at 1.80, 1 at 1.98 and 1 at 2.00 Å)"}, "shortest_distances_of_other_pairs_Å": {"V–V": 3.22, "La–V": 3.34}, "lowest_mixture_of_other_formulas": [{"formula": "V2O5", "space_group": "P4/n", "share_of_atoms": 0.538, "formation_energy_eV_per_atom": -2.478, "structure_is_from": "our own calculations"}, {"formula": "LaVO4", "space_group": "I4_1/amd", "share_of_atoms": 0.462, "formation_energy_eV_per_atom": -3.287, "structure_is_from": "the Materials Project"}], "energy_above_that_mixture_meV_per_atom": 15}, "notes_on_the_results": {"notes": ["Through its 10 O, La shares edges with 2 La and 3 V, and corners with 2 La and 5 V. Through its 4 O, V1 shares an edge with 1 La, and corners with 1 La and 4 V (V–O–V 124 to 127°). Through its 5 O, V2 shares edges with 1 La and 1 V, and corners with 2 La and 3 V (V–O–V 124 to 130°).", "The V₂O₅ in the mixture lies 12 meV per atom below a measured form, which is in space group Pmmn (COD 2020756).", "The LaVO₄ in the mixture lies 10 meV per atom below a measured form, which is in space group P2_1/c (COD 2300278).", "Learned potentials relaxed some other structures of this formula and put them higher, and DFT didn't calculate them. The nearest is in space group P1, and is estimated to lie about 80 meV per atom higher.", "The relaxed crystal is itself among the listed phases, one from the Materials Project, and the Materials Project or the COD lists a sample in its space group.", "No moments survive from a start with parallel spins.", "The band gap is indirect, from the zone-boundary point k = (0, 0, 0.5) to the zone-boundary point k = (0.5, 0, 0). The least direct gap lies at the zone-boundary point k = (0.5, 0, 0). Here k is in the reciprocal axes of the conventional cell."]}, "run_times": {"relaxation_and_ground_state": ["r²SCAN single point, 2 runs (26 atoms): 23 s (24 k-points, spin-polarised) and 26 s (120 k-points) on 4 vCPUs.", "r²SCAN relaxation (26 atoms, 24 k-points, 9 steps): 23 s on 4 vCPUs (Intel Xeon Platinum 8559C).", "r²SCAN single point with band energies, 2 runs (26 atoms, 24 k-points): 7 s (bands at 32 k-points) and 16 s (bands at 93 k-points) on 16 vCPUs (AMD EPYC).", "Together these used 11 vCPU-minutes."]}}